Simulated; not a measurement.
{"formula": "Cs2AgBiCl6", "space_group": "Fm-3m", "property": "relaxed structure and ground state", "method": {"name": "PBEsol", "program": "dft", "in_general": "The crystal is relaxed with density functional theory in a plane-wave PAW code, using PBEsol, a GGA functional, with spin. DFT starts from a learned potential's guess (PET-MAD or PET-OMat) where that lies near the starting structure, and from the starting structure too where the guess goes far. A few collinear magnetic orders are tried wherever a moment survives, and the relaxation keeps the starting symmetry unless such an order lowers it. All this is at 0 K, for perfectly ordered crystals, without zero-point energy, spin–orbit coupling, a Hubbard U or long-range dispersion forces.", "caveats": ["Spin–orbit coupling, which is left out, may narrow or close this gap. In our tests on 266 insulators with bismuth, pooled over methods from PBE and r²SCAN to hybrids and G₀W₀, it took 0.45 eV off the gap in the median, and up to 1.7."]}, "values": {"volume_Å3_per_atom": 30.44, "density_g_per_cm3": 4.34, "formation_energy_eV_per_atom": -1.4, "band_gap_eV": 1.59, "least_direct_gap_eV": 2.66, "magnetic_order": "none"}, "structure": {"cell": {"a": 10.678}, "sites": [["Cs", "8c", 0.25, 0.25, 0.25], ["Ag", "4a", 0, 0, 0], ["Bi", "4b", 0.5, 0.5, 0.5], ["Cl", "24e", 0.2476, 0, 0]], "relaxed_in": "PBEsol", "starting_structure": "a measured one from the Crystallography Open Database", "before_relaxation": {"space_group": "Fm-3m", "cell": {"a": 10.793}, "sites": [["Cs", "8c", 0.25, 0.25, 0.25], ["Ag", "4a", 0, 0, 0], ["Bi", "4b", 0.5, 0.5, 0.5], ["Cl", "24e", 0.2522, 0, 0]]}}, "measured": ["Measured at an unlisted temperature: a = 10.793 Å (Gao et al., RSC Advances, 2024; COD 7249637). The relaxed volume is 3.2% smaller. In the measured cell, the relaxed fractional coordinates put every atom within 0.05 Å of its measured place."], "notes_on_the_results": {"notes": ["Relaxed Cs₂AgBiCl₆: space group Fm-3m, 10 atoms in the primitive cell, 30.44 Å³ per atom, 4.34 g/cm³", "Neighbours: Cs has 12 Cl at 3.78 Å [CsCl₁₂ cuboctahedron]. Ag has 6 Cl at 2.64 Å [AgCl₆ octahedron]. Bi has 6 Cl at 2.70 Å [BiCl₆ octahedron]. Cl has 1 Ag at 2.64 Å, 1 Bi at 2.70 Å (Ag–Cl–Bi 180°) and 4 Cs at 3.78 Å.", "Formation energy: −1.400 eV per atom, from bcc Cs (space group Im-3m), fcc Ag (space group Fm-3m), rhombohedral Bi (space group R-3m) and Cl₂ molecules.", "Magnetism: no moments survive from a start with parallel spins.", "Band gap (PBEsol): 1.59 eV, indirect, from X to L. The least direct gap is 2.66 eV, at a point near k = (0.78, 0.44, 0.22). Spin–orbit coupling, which is left out, may narrow or close this gap. In our tests on 266 insulators with bismuth, pooled over methods from PBE and r²SCAN to hybrids and G₀W₀, it took 0.45 eV off the gap in the median, and up to 1.7. Here k is in the reciprocal axes of the conventional cell."]}, "run_times": {"this_calculation": ["PBEsol single point, 2 runs (10 atoms): 5 s (5×5×5 k-mesh) and 6 s (3×3×3 k-mesh, spin-polarised) on 4 vCPUs (Intel Xeon).", "PBEsol relaxation (10 atoms, 3×3×3 k-mesh, 5 steps): 8 s on 4 vCPUs (Intel Xeon).", "PBEsol single point with band energies, 2 runs (10 atoms, 3×3×3 k-mesh): 5 s (bands at 14 k-points) and 7 s (bands at 22 k-points) on 4 vCPUs (Intel Xeon).", "Together these used 2.1 vCPU-minutes."]}}